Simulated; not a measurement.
{"property": "binding energies and charge levels of a defect pair", "host": "silicon", "formula": "Si", "space_group": "Fd-3m", "defect": "B on a site of Si next to Ga on a site of Si", "symbol": "B_Si–Ga_Si", "method": "The defects' values and the gaps are calculated by DFT, and not measured. The main ones are the hybrid HSE06's, with r²SCAN's beside them where those were obtained. The program is the DFT code, a plane-wave PAW code, at 420 eV, with one mean-value k-point in each supercell. In every functional the cell is held at r²SCAN's lattice, and the host's sites and the distances between them are r²SCAN's. At each charge r²SCAN relaxed many starts in the small cell (sites, bonds made or broken, spins and random moves), and the best of those in the main cell. HSE06 then relaxed the best few at the charges that might be stable, with further starts where a carrier might settle on one atom. In the main cell the lowest states' energies add r²SCAN's change from that k-point to a 2×2×2 mesh. Charged cells have Kumagai and Oba's correction (Phys. Rev. B 89, 195205), by our own code, with the static permittivity. Band edges are the perfect crystal's in the same functional, a hybrid's from a coarse mesh plus r²SCAN's change to a fine one, and they aren't shifted to the measured gap. As a check of the size, r²SCAN's lowest structures were relaxed again in the large cell. There is no spin–orbit coupling, dispersion term or vibrational energy. Each run's spin is collinear and fixed. Open shells with no net spin were tried only on dangling bonds in a covalent crystal, or where some moments had turned over by themselves. Holes on separate anions were mostly tried only with parallel spins, so their net spin is undecided.", "known_error": "Against 60 measured levels of pairs, most of them in Si and none a deep one in an oxide, this method's HSE06 missed by 0.09 eV on average and by at most 0.42, so close levels or spins may be in the wrong order, and 14 of the 60 came out metastable or at or beyond a band's edge. Against 18 measured binding energies HSE06 missed by 0.21 eV on average and by at most 0.74, nearly always binding too strongly. Other functionals' values weren't checked against measurements. Levels in wide-gap oxides and nitrides are probably less sure, since they move with the share of exact exchange. The large cell moved about 95% of r²SCAN's levels and bindings by 0.09 eV or less, though it tends to move a layered host's further. Searching 61 defects again, with three times the random moves, found a lower state in HSE06 for 5 of them, by 0.2 to 0.5 eV, and at 7 of 183 stable charges.", "definitions": "The two parts are nearest neighbours of their kinds of site, and an interstitial lies beside its partner or on an atom beside it. A binding energy is the separate parts' energy less the pair's, so it's positive where they attract. At a fixed charge the parts share it in the cheapest way that their counted states allow, which may leave a hole (h⁺) or an electron (e⁻) to the crystal. At a given Fermi level each has its own stable charge, and electrons come and go at that level. A neutral defect is the lowest of its neutral state and its charged ones with their carriers given to the crystal, at the band's edge or self-trapped. Each charge has the lowest sites, shape and spin that were found for it, so a level may join states on unlike sites. Levels are thermodynamic. Stable charges, structures and unlabelled values are HSE06's. A level at or just beyond an edge is of a localised state, and may lie inside the real gap, above all where HSE06's is too narrow. Another functional's values are for the same charges, from its own valence band, and may lie outside its own gap. They're left out where no such state was obtained in it, or its lowest isn't counted. A state isn't counted if a carrier has over 30% of its weight spread on the far half of the atoms, so shallow, hydrogen-like levels are missing, and such a donor or acceptor shows as charged across the gap. Nor is one in which the host breaks down at an extreme charge, by joining its anions with more holes than the parts bring or by further atoms leaving their sites, though most that have a milder charge's shape do count, as do most pairs with v_O at +2. Such states weren't searched in full. A state's energy is its cell's less the perfect cell's, with its electrons exchanged at the valence band's top and no reservoir for its atoms. Its nearest atoms are in Å from its middle. An atom's moment is the spin in its share of the cell, which can be a neighbour's dangling bond's. A small v is a vacancy.", "notes_with_values_in_HSE06_unless_they_name_another_method": ["Some of these results are doubtful; see the notes after them."], "band_gap_eV": {"HSE06": 1.14, "r2SCAN": 0.77}, "binding_energies": {"at_fixed_charge": [{"reaction": "B_Si(-1) + Ga_Si(-1) + 2 h⁺ → B_Si–Ga_Si(0)", "binding_eV": {"HSE06": 0.2}}, {"reaction": "B_Si(-1) + Ga_Si(-1) + h⁺ → B_Si–Ga_Si(-1)", "binding_eV": {"HSE06": -0.02}}, {"reaction": "B_Si(-1) + Ga_Si(-1) → B_Si–Ga_Si(-2)", "binding_eV": {"HSE06": -0.42, "r2SCAN": -0.42, "r2SCAN_in_the_large_cell": -0.42}}], "by_fermi_level_in_HSE06": [{"fermi_level": "the valence band's top", "reaction": "B_Si(-1) + Ga_Si(-1) → B_Si–Ga_Si(0) + 2 e⁻", "binding_eV": {"HSE06": 0.2}}, {"fermi_level": "mid-gap", "reaction": "B_Si(-1) + Ga_Si(-1) → B_Si–Ga_Si(-2)", "binding_eV": {"HSE06": -0.42}}, {"fermi_level": "the conduction band's bottom", "reaction": "B_Si(-1) + Ga_Si(-1) → B_Si–Ga_Si(-2)", "binding_eV": {"HSE06": -0.42}}], "between_neutral_defects_in_HSE06": {"binding_eV": {"HSE06": 0.2}, "with_their_carriers_in_the_crystal": ["B_Si(-1)", "Ga_Si(-1)"]}, "further_apart_in_r2SCAN": {"charge": -2, "about": "Some pairings beyond nearest neighbours, on the nearest pair's kinds of site, each relaxed once at its spin, with no search. A negative energy means that it's bound more strongly.", "pairings": [{"sites_apart_Å": 3.85, "energy_above_the_nearest_pair_eV": {"r2SCAN": -0.13}}, {"sites_apart_Å": 4.52, "energy_above_the_nearest_pair_eV": {"r2SCAN": -0.15}}, {"sites_apart_Å": 5.45, "energy_above_the_nearest_pair_eV": {"r2SCAN": -0.2}}]}}, "stable_charges_in_HSE06": [0, -1, -2], "charge_transition_levels": [{"transition": "(0/-1)", "above_valence_band_eV": {"HSE06": 0.22, "r2SCAN": 0.12, "r2SCAN_in_the_large_cell": 0.11}, "below_conduction_band_in_HSE06_eV": 0.92}, {"transition": "(-1/-2)", "above_valence_band_eV": {"HSE06": 0.4, "r2SCAN": 0.33, "r2SCAN_in_the_large_cell": 0.3}, "below_conduction_band_in_HSE06_eV": 0.75}], "parts_alone": {"B_Si": {"stable_charges_in_HSE06": [-1], "charge_transition_levels": []}, "Ga_Si": {"stable_charges_in_HSE06": [-1], "charge_transition_levels": []}}, "states": [{"method": "HSE06, with r²SCAN's change to the finer mesh in its energy", "charge": 0, "stable_for_fermi_levels_eV": [0.0, 0.22], "net_spin_μB": 0, "structure": "One B lies 0.46 Å from a 4-fold site of Si, with 3 Si at 2.04 Å. One Ga lies on a 4-fold site of Si, with 3 Si at 2.38 Å and 1 B at 2.99 Å. Those two atoms are 2.99 Å apart.", "energy_eV": {"HSE06": -2664.647}, "of_which_Kumagai_Oba_correction_eV": 0, "nearest_atoms": ["B -0.86 0.86 0.86", "Ga 0.86 -0.86 -0.86", "Si -1.84 -0.64 1.84", "Si -1.83 1.83 -0.64", "Si 0.64 1.83 1.83", "Si 2.14 0.68 -2.14", "Si 2.14 -2.14 0.69", "Si -0.69 -2.14 -2.14"], "next_state_found": {"method": "HSE06", "higher_by_eV": {"HSE06": 0.14}, "net_spin_μB": 2, "structure": "One B lies on a 4-fold site of Si, with 3 Si at 2.04 to 2.06 Å and 1 Ga at 2.22 Å. One Ga lies 0.31 Å from a 4-fold site of Si, with 1 B at 2.22 Å and 3 Si at 2.41 to 2.48 Å. Those two atoms are 2.22 Å apart. Its largest moments, in μB, are 0.19 on B, 0.16 on Ga, 0.12 on Si and 0.12 on Si."}}, {"method": "HSE06, with r²SCAN's change to the finer mesh in its energy", "charge": -1, "stable_for_fermi_levels_eV": [0.22, 0.4], "net_spin_μB": 1, "structure": "One B lies on a 4-fold site of Si, with 3 Si at 2.04 to 2.05 Å and 1 Ga at 2.32 Å. One Ga lies on a 4-fold site of Si, with 1 B at 2.32 Å and 3 Si at 2.42 to 2.43 Å. Those two atoms are 2.32 Å apart. Its largest moments, in μB, are 0.25 on B and 0.12 on Ga.", "energy_eV": {"HSE06": -2664.423}, "of_which_Kumagai_Oba_correction_eV": 0.13, "nearest_atoms": ["B 0.67 -0.67 -0.67", "Ga -0.67 0.67 0.67", "Si 1.77 0.66 -1.77", "Si -0.67 -1.76 -1.77", "Si 1.77 -1.76 0.67", "Si -2.14 -0.58 2.14", "Si -2.13 2.13 -0.59", "Si 0.59 2.13 2.13"]}, {"method": "HSE06, with r²SCAN's change to the finer mesh in its energy", "charge": -2, "stable_for_fermi_levels_eV": [0.4, 1.14], "net_spin_μB": 0, "structure": "One B lies on a 4-fold site of Si, with 3 Si at 2.05 Å and 1 Ga at 2.14 Å. One Ga lies 0.33 Å from a 4-fold site of Si, with 1 B at 2.14 Å and 3 Si at 2.43 to 2.44 Å. Those two atoms are 2.14 Å apart.", "energy_eV": {"HSE06": -2664.026}, "of_which_Kumagai_Oba_correction_eV": 0.444, "nearest_atoms": ["B 0.62 -0.62 -0.62", "Ga -0.62 0.62 0.62", "Si 1.77 -1.77 0.63", "Si -0.63 -1.77 -1.77", "Si 1.76 0.63 -1.76", "Si 0.54 2.13 2.13", "Si -2.13 2.13 -0.54", "Si -2.13 -0.54 2.13"]}], "search": {"charges_tried": [-4, -3, -2, -1, 0, 1, 2], "r2SCAN_relaxations_in_the_small_cell": 266, "r2SCAN_relaxations_in_the_main_cell": 15, "HSE06_relaxations": 6}, "host_crystal": {"lattice": "relaxed in r²SCAN", "primitive_cell_Å": ["0.0000 2.7221 -2.7221", "-2.7221 -2.7221 0.0000", "0.0000 2.7221 2.7221"], "atoms_Å": ["Si -2.0415 0.6805 -2.0416", "Si -0.6805 2.0416 2.0416"], "static_permittivity_in_r2SCAN_xx_yy_zz": [11.7, 11.7, 11.7], "supercells": {"small": {"atoms": 64, "nearest_image_Å": 10.9}, "main": {"atoms": 216, "nearest_image_Å": 16.3, "matrix": [[-3, -6, -3], [-3, 0, 3], [-3, 0, -3]], "k_point": [0.23, -0.23, -0.25]}, "large": {"atoms": 512, "nearest_image_Å": 21.8}}}, "notes_on_the_results": {"notes_with_values_in_HSE06_unless_they_name_another_method": ["B_Si–Ga_Si(0) has another spin within 0.1 eV, so its spin is undecided."]}, "run_times": ["search of many r²SCAN relaxations, four at a time, in the small cell, 11 runs (64 atoms): 269 to 870 s each on 16 vCPUs (AMD EPYC).", "r²SCAN relaxation, in the main cell, 19 runs: 70 to 330 s each on 8 vCPUs (AMD EPYC).", "HSE06 band edges, in the primitive cell (2 atoms): 7 s on 32 vCPUs (AMD EPYC).", "r²SCAN band edges, in the primitive cell, 2 runs (2 atoms): 6 to 14 s each on 32 vCPUs (AMD EPYC).", "HSE06 relaxation, in the main cell, 7 runs: 7 to 19 s each on one H100.", "r²SCAN single point, in the main cell on 2×2×2 k-points, 15 runs: 87 to 401 s each on 16 vCPUs (AMD EPYC).", "r²SCAN single point, in the main cell, 4 runs: 56 to 123 s each on 8 vCPUs (AMD EPYC).", "r²SCAN relaxation, in the large cell: 113 s on 32 vCPUs (AMD EPYC).", "r²SCAN relaxation, in the large cell, 3 runs: 10 to 14 s each on one H100."]}